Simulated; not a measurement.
{"formula": "Sr2MgRh2", "space_group": "Immm", "property": "Bader charges", "method": {"name": "r²SCAN, with Bader's analysis of the density", "program": "our DFT code", "known_error": "In our tests on over 100 crystals, our DFT code's and VASP's mean charges of an element differed by 0.01 e in the median, and by about 0.3 e at most, in perchlorates, where our DFT code's match a calculation with all the electrons."}, "notes": ["A Bader charge is not an oxidation state: in a salt it's usually smaller, and in an alloy it also counts how the atoms share the space.", "Our own script averages the atoms' charges, and gives any maximum of the density on a bond between two like atoms of a non-metal or metalloid to those atoms.", "Electrons between the atoms, as in an electride, count as an atom's unless the density has a maximum there."], "structure": {"cell": {"a": 4.255, "b": 6.01, "c": 9.338}, "sites": [["Sr", "4i", 0, 0, 0.3005], ["Mg", "2b", 0, 0.5, 0.5], ["Rh", "4g", 0, 0.2711, 0]], "relaxed_in": "r²SCAN", "starting_structure": "a calculated one from the Alexandria database"}, "values": {"mean_charges_e": {"Sr": 1.23, "Mg": 1.3, "Rh": -1.88}, "mean_basin_volumes_Å3": {"Sr": 20.1, "Mg": 9.7, "Rh": 34.8}}, "ground_state": {"method": "r²SCAN", "program": "our DFT code", "energy_above_hull_meV_per_atom": 9, "magnetic_order": "none"}, "run_times": {"this_property": ["Our DFT code, r²SCAN single point with Bader charges (5 atoms, 768 k-points): 15 s on 4 vCPUs (AMD EPYC)."]}}